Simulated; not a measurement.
{"formula": "CoAs3", "space_group": "Im-3", "property": "point defect", "of": {"defect": "O on As's site"}, "method": {"name": "HSE06 supercell at one k-point, with the atoms held where r²SCAN left them after a search in PBEsol, and corrected for its size", "program": "VASP 6.6.1, with our DFT code for the band gap and the permittivities, our DFT code for the step to the valence-band top, and pydefect 0.10.1 for the correction", "known_error": "Twenty donors' levels were 0.13 eV from measured ones on average, but the eight deeper than 0.1 eV were 0.3 off and the worst 1.2. Any check of this hybrid's levels against measurement, here or in the notes, used r²SCAN's step from the supercell's highest filled level to the valence-band top. None was repeated with the hybrid's own step, which is used here. That step is calculated in our DFT code, and is taken to be the same in VASP."}, "notes": ["Charges from +1 to −3 were calculated, in a supercell of 64 atoms whose images lie 11.6 Å apart. There, at one mean-value k-point, away from Γ, VASP relaxed 19 defect structures with PBEsol, and then, with r²SCAN, the best at each charge that the defect held. A relaxation stops, often at its first step in the second functional, once it is predicted to gain under 4 meV more in the first or 8 meV in the second, and that gain is counted. One that runs out of steps may have up to 50 meV left. The size correction (after Kumagai and Oba) uses a static permittivity of 24, from our DFT code's perturbation theory with r²SCAN. That functional gives this crystal a direct gap of only 0.18 eV, so the permittivity is a rough one, from a coarse k-mesh that avoids the points of high symmetry.", "Each charge's spin was chosen at a k-point that splits degenerate levels, and in PBEsol unless another came close there, so a higher one may be the true one. Only the nearest neighbours are listed, so longer bonds may be left out.", "HSE06 may make the gap of a non-magnetic compound of Co far too wide, as it does pyrite's by over 1 eV, so levels may lie nearer one edge or both than is given."], "caution": "Some of these results are doubtful; see the notes after them.", "values": {"host_band_gap_eV": 0.61, "stable_charges": [0, -1], "further_charges_may_be_stable": true, "transition_levels": [{"charges": "0/-1", "above_valence_band_eV": 0.06, "below_conduction_band_eV": 0.55}]}, "structure": {"cell": {"a": 8.2}, "sites": [["Co", "8c", 0.25, 0.25, 0.25], ["As", "24g", 0, 0.1507, 0.3417]], "relaxed_in": "r²SCAN", "starting_structure": "a measured one from the Crystallography Open Database"}, "ground_state": {"method": "r²SCAN", "program": "our DFT code", "energy_above_hull_meV_per_atom": 0, "magnetic_order": "none"}, "notes_on_the_results": {"notes": ["VASP then ran HSE06 on four of the defect's structures and on the perfect cell, with the atoms held. Those are the states that were stable in r²SCAN or might become so, and the hybrid hasn't tested any other charge. The valence-band top is the perfect cell's highest level, moved by HSE06's own step from its k-point to the true top, and the gap of 0.6 eV is HSE06's by our DFT code. The step from the perfect cell's highest filled level to the valence-band top is 1.09 eV, by two HSE06 runs in our DFT code on r²SCAN's structures: the perfect supercell at its one k-point, and the crystal's own cell on a k-mesh. Having only one k-point shifts that level, usually downwards through the exact exchange, and counting the step from it cancels that error.", "A carrier is widely spread in the hybrid. In so small a cell its exchange with itself and the size correction then make its level too deep, so that isn't settled.", "A charge of −2 isn't counted, since its last carriers are probably the band's own, which only so small a cell holds near the defect.", "As the Fermi level rises through the gap, the defect's charge seems to go from 0 to −1, then −2. (0/−1) lies 0.06 eV above the valence-band top and 0.55 eV below the conduction-band bottom. (−1/−2) isn't settled, and came out 0.27 eV above the valence-band top and 0.34 eV below the conduction-band bottom. No positive state was found to be stable in the gap (though the crossing (+1/0) lies only 0.37 eV inside the valence band).", "Counting from the valence-band top, the study from r²SCAN's energies, in the same gap, has (0/−1) at 0.45 eV.", "At a charge of 0, with one unpaired electron and 54% of the atoms' spin on one As and two Co, it has 1 As at 1.83 Å and 2 Co at 2.26 Å, where As had 2 Co at 2.33 Å and 2 As at 2.47 to 2.60 Å (of which 1 As is now 3.52 Å away), and lies 0.6 Å off the site. At a charge of −1, with two unpaired electrons and 41% of the atoms' spin on two Co, it has 1 As at 1.83 Å and 2 Co at 2.27 Å, where As had 2 Co at 2.33 Å and 2 As at 2.47 to 2.60 Å (of which 1 As is now 3.46 Å away), and lies 0.6 Å off the site. At a charge of −2, with one unpaired electron and 41% of the atoms' spin on one Co, it has 1 As at 1.83 Å and 2 Co at 2.26 to 2.29 Å, where As had 2 Co at 2.33 Å and 2 As at 2.47 to 2.60 Å (of which 1 As is now 3.29 Å away), and lies 0.6 Å off the site.", "At a charge of −2, HSE06 leaves a force of 1.0 eV/Å, net of any in the perfect cell, on an atom, so that state might gain up to some tenths of an eV by relaxing. At a charge of −2 a carrier has a wide orbital, which in so small a cell gains up to 0.12 eV too much by exchange with itself, so it may be bound that much less.", "This method has missed carriers that trap themselves on low-spin Co in its oxides, so it may miss one on Co here, and a level near a band edge may in truth be deeper. At a charge of −1 the extra electrons spread widely from each of the search's usual starting structures that settled in PBEsol, whose conduction band lies too low. So four distorted starting structures were relaxed again at a k-point where that band lies 0.15 eV higher. The lowest structure that kept those electrons localised gave no such state back at the usual k-point, with its atoms held. A DX centre isn't ruled out.", "The remaining notes are on the crystal's structure and ground state.", "In r²SCAN, a gap as narrow as this crystal's is often half the real one, or less."]}, "run_times": {"this_property": ["Our DFT code, r²SCAN single point (16 atoms, 32 k-points): 14 s on 4 vCPUs (Intel Xeon Platinum 8175M).", "Our DFT code, HSE06 single point with band energies, 2 runs (16 atoms, 4×4×4 k-mesh): 55 s (bands at 2 k-points) and 2.3 min (bands at 1 k-point) on 16 vCPUs.", "Our DFT code, r²SCAN single point with band energies (16 atoms, 4×4×4 k-mesh, bands at 4 k-points): 8 s on 4 vCPUs (Intel Xeon 6975P-C).", "Our DFT code, r²SCAN DFPT permittivity and Born charges with their ground state (16 atoms, 3×3×3 k-mesh): 26 min on 4 vCPUs (Intel Xeon 6975P-C).", "Our DFT code, r²SCAN DFPT Γ-point phonons with their ground state (16 atoms, 3×3×3 k-mesh): 93 min on 4 vCPUs (Intel Xeon Platinum 8124M).", "pydefect, finite-size charge corrections, 26 runs: 2 to 3 s each on 4 vCPUs, summing to 67 s.", "Our DFT code, HSE06 single point of the perfect supercell for the step to the valence-band top (64 atoms, 1 k-point): 77 s on 16 vCPUs (Intel Xeon).", "Our DFT code, HSE06 single point with band edges for the step to the valence-band top (16 atoms, 125 k-points): 1.9 min on 16 vCPUs (Intel Xeon).", "Its runs, timed or not, include those on the perfect crystal, and the semilocal search for the defect's structures."]}}